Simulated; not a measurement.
{"formula": "V2AuGa", "space_group": "P4/nmm", "property": "Bader charges", "method": {"name": "r²SCAN, with Bader's analysis of the density", "program": "our DFT code", "known_error": "In our tests on over 100 crystals, our DFT code's and VASP's mean charges of an element differed by 0.01 e in the median, and by about 0.3 e at most, in perchlorates, where our DFT code's match a calculation with all the electrons."}, "notes": ["Sites are numbered by element in the order of the structure's list, and are given only where an element's atoms differ by 0.05 e or more.", "A Bader charge is not an oxidation state: in a salt it's usually smaller, and in an alloy it also counts how the atoms share the space.", "Our own script averages the atoms' charges, and gives any maximum of the density on a bond between two like atoms of a non-metal or metalloid to those atoms.", "Electrons between the atoms, as in an electride, count as an atom's unless the density has a maximum there.", "The values leave out spin–orbit coupling.", "The remaining notes are on the crystal's structure and ground state.", "r²SCAN can give a metal moments that are too large, or that the real one lacks, and can choose the wrong order.", "r²SCAN's large moments on V made several metals' volumes over 5% too large in our tests."], "caution": "The crystal's structure or ground state is in some doubt; see the notes after the results.", "structure": {"origin_choice": 2, "cell": {"a": 3.306, "c": 11.2}, "sites": [["V", "2c", 0.25, 0.25, 0.0621], ["V", "2c", 0.25, 0.25, 0.3012], ["Au", "2c", 0.25, 0.25, 0.5729], ["Ga", "2c", 0.25, 0.25, 0.8237]], "relaxed_in": "r²SCAN", "starting_structure": "a calculated one from the Alexandria database"}, "values": {"mean_charges_e": {"V": 0.69, "Au": -0.76, "Ga": -0.62}, "charges_of_unlike_sites_e": {"V1": 0.46, "V2": 0.93}, "mean_basin_volumes_Å3": {"V": 12.2, "Au": 19.9, "Ga": 16.9}}, "ground_state": {"method": "r²SCAN", "program": "our DFT code", "energy_above_hull_meV_per_atom": 54, "magnetic_order": "antiferromagnetic"}, "notes_on_the_results": {"notes": ["The remaining notes are on the crystal's structure and ground state.", "The crystal's relaxation moved far from the starting structure."]}, "run_times": {"this_property": ["Our DFT code, r²SCAN single point with Bader charges (8 atoms, 726 k-points, spin-polarised): 3.2 min on 4 vCPUs (Intel Xeon)."]}}